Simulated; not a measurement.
{"formula": "Zr2Ni", "space_group": "I4/mcm", "property": "surface energy and work function", "of": {"face": "(1 1 0)", "termination": "half a plane of Zr, with Zr at 1.50 Å beneath it as cut"}, "method": {"name": "r²SCAN on a slab", "program": "dft", "known_error": "In our r²SCAN tests, work functions were 0.2 eV too low on average and up to 0.7 (37 faces of 16 crystals), and five elements' mean surface energies within 21% of measurement; compounds' are untested."}, "notes": ["The slab has no spin, so any moment that Ni would take up at the face is left out.", "The surface stress is rough: in our test on one face of a metal, it went from 0.8 to 1.9 N/m with the mesh and the thickness.", "The cut leaves half of one plane on each side, and a face that ends in a whole plane can have very different values.", "The cut breaks 41.7 Zr–Zr (3.01 to 3.42 Å) and 16.7 Zr–Ni (2.75 Å) bonds per nm², for the two new faces together.", "The slab is bare and stoichiometric. A learned potential (PET-OMat) chose its cut and starting positions, from which r²SCAN relaxed it. A reconstruction may have been missed, and no other thickness was tried."], "structure": {"cell": {"a": 6.473, "c": 5.246}, "sites": [["Zr", "8h", 0.1644, 0.6644, 0], ["Ni", "4a", 0, 0, 0.25]], "relaxed_in": "r²SCAN", "starting_structure": "a measured one from the Crystallography Open Database", "slab": {"atoms": 36, "thickness_A": 13.7, "surface_cell": {"a": 5.28, "b": 9.1, "gamma": 89.6}}}, "values": {"surface_energy_J_per_m2": 1.98, "work_function_eV": 3.48, "tensile_surface_stress_averaged_over_directions_N_per_m": 1.2, "outer_atoms_move_out_from_slab_middle_A": {"Zr": -0.35}}, "ground_state": {"method": "r²SCAN", "program": "dft", "energy_above_hull_meV_per_atom": 0, "magnetic_order": "none"}, "notes_on_the_results": {"notes": ["Another cut of this face gives 2.01 J/m², as the mean of its two sides."]}, "run_times": {"this_property": ["The learned potential PET-OMat, first guess at the structure, which DFT may not use (6 atoms): 17 s on 4 vCPUs (Intel Xeon).", "The learned potential PET-OMat, screening and relaxations of candidate slabs, 3 runs (at most 112 atoms): from 28 s (1 face) to 79 s (13 faces) on 16 vCPUs (AMD EPYC), summing to 2.3 min.", "r²SCAN relaxation in a fixed cell, 4 runs (cell with vacuum): from 39 s (18 atoms, 49 k-points, 5 steps) to 1.9 min (30 atoms, 35 k-points, 5 steps) on 16 vCPUs, summing to 4.7 min.", "r²SCAN single point, 5 runs: from 56 s (12 atoms, 990 k-points) to 2.1 min (24 atoms, 121 k-points, cell with vacuum) on 16 vCPUs, summing to 7.8 min.", "r²SCAN single point, 3 runs (6 atoms): from 43 s (1,815 k-points) to 76 s (2,002 k-points) on 4 vCPUs (Intel Xeon), summing to 2.8 min.", "Together these used 4.1 vCPU-hours.", "These runs were for 4 cuts of its faces together."]}}